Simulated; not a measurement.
{"formula": "MgCd3Te4", "space_group": "P-43m", "property": "effective masses", "method": {"name": "r²SCAN+rVV10 without spin–orbit coupling or phonons, as the bare bands' conductivity masses, averaged over each edge's carriers at 300 K", "program": "The DFT code and BoltzTraP2 26.3.1", "known_error": "In our tests against HSE06 with spin–orbit coupling, r²SCAN's mean masses were 8% off for the electrons of 12 semiconductors and 13% off for the holes of nine, which were mostly too light."}, "notes": ["The distance to the next band is the least at one k-point, among the states within 0.1 eV of the edge.", "Spin–orbit coupling on its heavy atoms can change the masses markedly.", "Spin–orbit coupling splits a degenerate valence top, and in our tests on nine cubic crystals made the holes' density-of-states mass 1.8 times lighter.", "The remaining notes are on the crystal's structure and ground state.", "The gap in r²SCAN+rVV10 is typically 20 to 30% too narrow, by our tests.", "With spin–orbit coupling a gap in r²SCAN+rVV10 is usually too narrow, so it needn't be nearer the real one than the gap without."], "structure": {"cell": {"a": 6.496}, "sites": [["Mg", "1a", 0, 0, 0], ["Cd", "3c", 0, 0.5, 0.5], ["Te", "4e", 0.2472, 0.2472, 0.2472]], "relaxed_in": "r²SCAN+rVV10", "starting_structure": "a calculated one from the Alexandria database"}, "values": {"electron_mass_mₑ": 0.13, "electron_density_of_states_mass_mₑ": 0.13, "effective_density_of_conduction_states_at_300_K_per_cm3": 1.1e+18, "conduction_bottom_at": "Γ", "distance_to_the_next_conduction_band_eV": 1.18, "hole_mass_mₑ": 0.67, "hole_density_of_states_mass_mₑ": 2.1, "effective_density_of_valence_states_at_300_K_per_cm3": 7.4e+19, "valence_top_at": "Γ", "distance_to_the_next_valence_band_eV": 0.0}, "ground_state": {"method": "r²SCAN+rVV10", "program": "dft", "energy_above_hull_meV_per_atom": 2, "magnetic_order": "none"}, "notes_on_the_results": {"notes": ["Three bands meet at the valence top."]}, "run_times": {"this_property": ["r²SCAN+rVV10 single point with band energies (8 atoms, 32 k-points, bands at 19 k-points): 6 s on 4 vCPUs (AMD EPYC).", "r²SCAN+rVV10 single point with band energies, 5 runs (8 atoms, 32 k-points): from 10 s (bands at 86 k-points) to 14 s (bands at 320 k-points) on 16 vCPUs (AMD EPYC), summing to 61 s.", "BoltzTraP2, band interpolation and Boltzmann transport (8 atoms, 4 bands, 485 irreducible k-points): 9 s on 4 vCPUs (AMD EPYC).", "Together these used 17 vCPU-minutes."]}}